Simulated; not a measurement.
{"formula": "Ni4PtSn", "space_group": "P6/mmm", "property": "Bader charges", "method": {"name": "r²SCAN, with Bader's analysis of the density", "program": "our DFT code", "known_error": "In our tests on over 100 crystals, our DFT code's and VASP's mean charges of an element differed by 0.01 e in the median, and by about 0.3 e at most, in perchlorates, where our DFT code's match a calculation with all the electrons."}, "notes": ["A Bader charge is not an oxidation state: in a salt it's usually smaller, and in an alloy it also counts how the atoms share the space.", "Our own script averages the atoms' charges, and gives any maximum of the density on a bond between two like atoms of a non-metal or metalloid to those atoms.", "Electrons between the atoms, as in an electride, count as an atom's unless the density has a maximum there.", "The values leave out spin–orbit coupling.", "The remaining notes are on the crystal's structure and ground state.", "r²SCAN can give a metal moments that are too large, or that the real one lacks, and can choose the wrong order."], "structure": {"cell": {"a": 4.119, "c": 5.266}, "sites": [["Ni", "4h", "1/3", "2/3", 0.2386], ["Pt", "1a", 0, 0, 0], ["Sn", "1b", 0, 0, 0.5]], "relaxed_in": "r²SCAN", "starting_structure": "a calculated one from the Alexandria database"}, "values": {"mean_charges_e": {"Ni": 0.02, "Pt": -0.81, "Sn": 0.74}, "mean_basin_volumes_Å3": {"Ni": 11.2, "Pt": 17.5, "Sn": 15.0}}, "ground_state": {"method": "r²SCAN", "program": "our DFT code", "energy_above_hull_meV_per_atom": 131, "magnetic_order": "ferromagnetic"}, "run_times": {"this_property": ["Our DFT code, r²SCAN single point with Bader charges (6 atoms, 1,440 k-points, spin-polarised): 2.0 min on 4 vCPUs (Intel Xeon)."]}}